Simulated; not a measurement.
{"formula": "GaTaO4", "space_group": "Pna2_1", "property": "elastic stiffness", "method": {"name": "r²SCAN, from the stresses under strains of about 1% with the atoms relaxed, at 0 K", "program": "dft", "known_error": "In our tests of r²SCAN on semiconductors and insulators without moments, the bulk modulus was typically 6% from the measured one (167 crystals), and the shear modulus 4%, mostly too high (57)."}, "notes": ["The constants are the independent ones, in Voigt's notation, with x along a and y in the plane of a and b.", "The first three moduli are a polycrystal's, as Hill's means of Reuss's and Voigt's bounds, and they give the sound speeds and the Debye temperature. The hydrostatic bulk modulus is a single crystal's, in the limit of zero pressure. The minimum conductivity is Cahill's estimate of what vibrations alone would carry in the same solid fully disordered, at high temperature, and isn't the crystal's.", "An elastically stable crystal can still have unstable vibrations.", "The values leave out spin–orbit coupling.", "The remaining notes are on the crystal's structure and ground state.", "In a wide-gap oxide of Ti, V, Nb, Ta, Mo or W, the gap in r²SCAN is typically 0 to 15% below the measured edge of absorption, by our tests."], "caution": "The crystal's structure or ground state is in some doubt; see the notes after the results.", "values": {"bulk_modulus_GPa": 215, "shear_modulus_GPa": 86.5, "young_modulus_GPa": 229, "poisson_ratio": 0.32, "elastically_stable": true, "elastic_constants_GPa": {"C11": 300, "C12": 161, "C13": 133, "C22": 332, "C23": 181, "C33": 360, "C44": 111, "C55": 79.1, "C66": 76.2}, "density_g_per_cm3": 8.18, "hydrostatic_bulk_modulus_GPa": 213, "bulk_modulus_bounds_GPa": [213, 216], "shear_modulus_bounds_GPa": [85.3, 87.7], "universal_anisotropy_index": 0.15, "bulk_over_shear_modulus": 2.48, "young_moduli_along_x_y_z_GPa": [215, 206, 252], "linear_compressibilities_along_x_y_z_per_TPa": [2.03, 1.27, 1.39], "longitudinal_sound_speed_km_per_s": 6.35, "transverse_sound_speed_km_per_s": 3.25, "mean_sound_speed_km_per_s": 3.64, "debye_temperature_K": 493, "minimum_lattice_thermal_conductivity_W_per_m_K": 1.5}, "structure": {"cell": {"a": 5.57, "b": 9.259, "c": 4.956}, "sites": [["Ga", "4a", 0.0677, 0.1208, 0], ["Ta", "4a", 0.0834, 0.6273, 0.0176], ["O", "4a", 0.1222, 0.2372, 0.3297], ["O", "4a", 0.1371, 0.5089, 0.675], ["O", "4a", 0.1389, 0.0131, 0.6716], ["O", "4a", 0.1463, 0.7412, 0.3314]], "relaxed_in": "r²SCAN", "starting_structure": "a calculated one from the Materials Project"}, "ground_state": {"method": "r²SCAN", "program": "dft", "energy_above_hull_meV_per_atom": 32, "magnetic_order": "none"}, "notes_on_the_results": {"notes": ["The remaining notes are on the crystal's structure and ground state.", "The crystal lies 32 meV per atom above another structure of this formula, one built by analogy with a form of InTaO₄, in space group P2/c."]}, "run_times": {"this_property": ["r²SCAN relaxation in a fixed cell for the elastic constants, 7 runs (24 atoms, 72 k-points): from 18 s (1 step) to 71 s (6 steps) on 16 vCPUs (Intel Xeon), summing to 4.6 min."]}}